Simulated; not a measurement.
{"formula": "Y4Rh9Ga5", "space_group": "R-3m", "property": "relaxed structure and formation energy", "method": {"name": "r²SCAN", "program": "dft", "known_error": "On alloys and other crystals with few anions or none in our tests, it missed measured formation enthalpies by 0.05 eV per atom and volumes by 1.5% on average. Its competing phases and elements may have used any of our builds. Put on one zero, their energies agreed within 0.13 meV per atom in nine of ten, but about one magnetic run in fifty ended in another state."}, "notes": ["A learned potential took the relaxation's first steps, and DFT finished it. No distortion of lower symmetry was looked for, except any that an order of spins or orbitals brings, so the crystal may be unstable against one.", "The hull is built from a list of measured and predicted phases of these elements, in the same method. Most of those were relaxed by a learned potential and then loosely by DFT, which in a few left the potential's cell as it was.", "In our tests the cohesive energies of 22 transition metals missed by 0.4 eV per atom on average, and a compound carries its elements' errors in proportion.", "The states at the Fermi level are averaged over about 0.1 eV.", "A label such as Y1 counts that element's sites, in the structure's order.", "The formation energy is relative to hcp Y (ferromagnetic in r²SCAN, unlike the real metal; the moments lower that metal by about 40 meV per Y atom), fcc Rh and α-Ga.", "Our list of phases has no other structure of this formula, so none was compared."], "values": {"formation_energy_eV_per_atom": -0.886, "energy_above_hull_meV_per_atom": 0, "cohesive_energy_eV_per_atom": 5.31, "band_gap_eV": 0.0, "states_at_fermi_level_per_eV_per_atom": 0.47, "unenhanced_sommerfeld_coefficient_mJ_per_K2_per_mol_of_atoms": 1.11, "density_g_per_cm3": 8.82, "volume_Å3_per_atom": 17.05, "magnetic_order": "none", "dimensions_of_bonding": 3, "is_polar": false, "nearest_neighbours_Å": {"Rh–Ga": 2.49, "Y–Rh": 3.04, "Y–Ga": 3.2}, "neighbours": {"Y1": "9 Rh (6 at 3.04 and 3 at 3.06 Å), 3 Ga at 3.26 Å and 4 Y (1 at 3.42 and 3 at 3.47 Å)", "Y2": "6 Ga at 3.20 Å, 12 Rh (6 at 3.24 and 6 at 3.50 Å) and 2 Y at 3.39 and 3.42 Å", "Rh1": "4 Ga (2 at 2.50 and 2 at 2.51 Å), 4 Rh at 2.77 Å and 4 Y at 3.24 Å [icosahedron]", "Rh2": "3 Ga (1 at 2.49, 1 at 2.50 and 1 at 2.53 Å), 4 Rh (2 at 2.73 and 2 at 2.81 Å) and 5 Y (2 at 3.04, 1 at 3.06 and 2 at 3.50 Å)", "Ga1": "6 Rh at 2.53 Å and 6 Y at 3.26 Å [icosahedron]", "Ga2 and Ga3": "6 Rh at 2.49 to 2.51 Å, 3 Ga at 3.19 Å and 3 Y at 3.20 Å"}, "lowest_mixture_of_other_formulas": [{"formula": "Y5Rh12Ga7", "space_group": "R-3m", "share_of_atoms": 0.667, "formation_energy_eV_per_atom": -0.878, "structure_is_by_analogy": true}, {"formula": "YRh2Ga", "space_group": "R-3m", "share_of_atoms": 0.333, "formation_energy_eV_per_atom": -0.894, "structure_is_from": "Alexandria"}], "energy_above_that_mixture_meV_per_atom": -3}, "structure": {"cell": {"a": 5.531, "c": 34.754}, "sites": [["Y", "6c", 0, 0, 0.3528], ["Y", "6c", 0, 0, 0.4512], ["Rh", "9d", 0.5, 0, 0.5], ["Rh", "18h", 0.1642, 0.8358, 0.7226], ["Ga", "3a", 0, 0, 0], ["Ga", "6c", 0, 0, 0.1109], ["Ga", "6c", 0, 0, 0.2219]], "relaxed_in": "r²SCAN", "before_relaxation": {"source": "a guess, made by putting other elements into another crystal's structure, and relaxing or resizing it with learned potentials", "space_group": "R-3m", "cell": {"a": 5.531, "c": 34.753}, "sites": [["Y", "6c", 0, 0, 0.3526], ["Y", "6c", 0, 0, 0.4506], ["Rh", "9d", 0.5, 0, 0.5], ["Rh", "18h", 0.1646, 0.8354, 0.7228], ["Ga", "3a", 0, 0, 0], ["Ga", "6c", 0, 0, 0.1109], ["Ga", "6c", 0, 0, 0.2218]]}}, "notes_on_the_results": {"notes": ["The relaxed crystal is itself among the listed phases, one built by analogy with a form of Gd₄Rh₉Ga₅.", "No lower state came from starting with parallel spins."]}, "run_times": {"relaxation_and_ground_state": ["The learned potential PET-MAD, first guess at the structure, which DFT may not use (18 atoms): 15 s on 4 vCPUs (AMD EPYC).", "r²SCAN single point, 2 runs (18 atoms): 11 s (121 k-points, light settings) and 18 s (32 k-points, spin-polarised) on 4 vCPUs (AMD EPYC).", "r²SCAN single point, 3 runs (18 atoms): from 9 s (121 k-points, spin-polarised, light settings) to 14 s (392 k-points) on 16 vCPUs, summing to 32 s.", "r²SCAN relaxation (18 atoms, 196 k-points, 4 steps): 10 s on 16 vCPUs (AMD EPYC).", "r²SCAN single point with band energies (18 atoms, 196 k-points, bands at 94 k-points): 18 s on 16 vCPUs (AMD EPYC).", "Together these used 19 vCPU-minutes."]}}